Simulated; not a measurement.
{"formula": "Sr2Rh5Ge4", "space_group": "Fmmm", "property": "Bader charges", "method": {"name": "r²SCAN, with Bader's analysis of the density", "program": "our DFT code", "known_error": "In our tests on over 100 crystals, our DFT code's and VASP's mean charges of an element differed by 0.01 e in the median, and by about 0.3 e at most, in perchlorates, where our DFT code's match a calculation with all the electrons."}, "notes": ["Sites are numbered by element in the order of the structure's list, and are given only where an element's atoms differ by 0.05 e or more.", "A Bader charge is not an oxidation state: in a salt it's usually smaller, and in an alloy it also counts how the atoms share the space.", "Our own script averages the atoms' charges, and gives any maximum of the density on a bond between two like atoms of a non-metal or metalloid to those atoms.", "Electrons between the atoms, as in an electride, count as an atom's unless the density has a maximum there."], "values": {"mean_charges_e": {"Sr": 1.43, "Rh": -0.67, "Ge": 0.12}, "charges_of_unlike_sites_e": {"Rh1": -0.68, "Rh2": -0.6, "Rh3": -0.73}, "mean_basin_volumes_Å3": {"Sr": 18.5, "Rh": 20.6, "Ge": 17.0}}, "structure": {"cell": {"a": 5.787, "b": 10.108, "c": 14.215}, "sites": [["Sr", "8i", 0, 0, 0.3703], ["Rh", "4a", 0, 0, 0], ["Rh", "8e", 0.25, 0.25, 0], ["Rh", "8f", 0.25, 0.25, 0.25], ["Ge", "16m", 0, 0.1614, 0.1284]], "relaxed_in": "r²SCAN", "starting_structure": "a calculated one from the Alexandria database"}, "ground_state": {"method": "r²SCAN", "program": "our DFT code", "energy_above_hull_meV_per_atom": 46, "magnetic_order": "none"}, "run_times": {"this_property": ["Our DFT code, r²SCAN single point with Bader charges (11 atoms, 480 k-points): 19 s on 16 vCPUs (AMD EPYC)."]}}